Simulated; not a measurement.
{"formula": "ZnMnO2", "space_group": "I-42d", "property": "relaxed structure and formation energy", "method": {"name": "r²SCAN+U (U = 1.7 eV on Mn)", "program": "dft", "known_error": "On oxides and halides with a U in our tests, it missed measured formation enthalpies by 0.03 eV per atom and volumes by 1% on average. Its competing phases and elements may have used one too. Put on one zero, their energies agreed within 0.13 meV per atom in nine of ten, but about one magnetic run in fifty ended in another state."}, "notes": ["A learned potential took the relaxation's first steps, and DFT finished it. No distortion of lower symmetry was looked for, except any that an order of spins or orbitals brings, so the crystal may be unstable against one.", "The hull is built from a list of measured and predicted phases of these elements, in the same method. Most of those were relaxed by a learned potential and then loosely by DFT, which in a few left the potential's cell as it was.", "The energies of the metals with a U, and of O₂, F₂ and Cl₂, each have a shift that is fitted to measured formation enthalpies.", "The formation energy is relative to hcp Zn, Mn's fitted energy and O₂'s fitted energy.", "In our tests on oxides of divalent Mn or Ni, the gap in r²SCAN with a U was mostly too narrow, by up to 1.8 eV.", "r²SCAN+U can choose the wrong magnetic order, or give one to a crystal that really has none."], "values": {"formation_energy_eV_per_atom": -1.825, "energy_above_hull_meV_per_atom": 15, "band_gap_eV": 1.17, "gap_is_direct": true, "least_direct_gap_eV": 1.17, "density_g_per_cm3": 5.05, "volume_Å3_per_atom": 12.51, "magnetic_order": "antiferromagnetic", "kind_of_order_is_decided_in_this_method": true, "net_moment_μB_per_formula_unit": 0.0, "dimensions_of_bonding": 3, "is_polar": false, "nearest_neighbours_Å": {"Zn–O": 1.97, "Mn–O": 2.05}, "neighbours": {"Zn": "4 O at 1.97 Å [ZnO₄ tetrahedron]", "Mn": "4 O at 2.05 Å [MnO₄ tetrahedron]", "O": "2 Zn at 1.97 Å and 2 Mn at 2.05 Å"}, "shortest_distances_of_other_pairs_Å": {"Zn–Zn": 3.27, "Zn–Mn": 3.27, "Mn–Mn": 3.27}, "lowest_mixture_of_other_formulas": [{"formula": "MnO", "space_group": "Fm-3m", "share_of_atoms": 0.5, "formation_energy_eV_per_atom": -1.97, "structure_is_from": "the Materials Project"}, {"formula": "ZnO", "space_group": "P6_3mc", "share_of_atoms": 0.5, "formation_energy_eV_per_atom": -1.71, "structure_is_from": "the Materials Project"}], "energy_above_that_mixture_meV_per_atom": 15}, "structure": {"cell": {"a": 4.67, "c": 9.179}, "sites": [["Zn", "4a", 0, 0, 0], ["Mn", "4b", 0, 0, 0.5], ["O", "8d", 0.2356, 0.25, 0.125]], "relaxed_in": "r²SCAN+U (U = 1.7 eV on Mn)", "before_relaxation": {"source": "a calculated one from the Open Quantum Materials Database", "space_group": "I-42d", "cell": {"a": 4.679, "c": 9.354}, "sites": [["Zn", "4a", 0, 0, 0], ["Mn", "4b", 0, 0, 0.5], ["O", "8d", 0.2357, 0.25, 0.125]]}}, "notes_on_the_results": {"notes": ["Through its 4 O, Zn shares corners with 4 Zn (Zn–O–Zn 112°) and 8 Mn. Through its 4 O, Mn shares corners with 8 Zn and 4 Mn (Mn–O–Mn 106°).", "Another structure of this formula, one from the Materials Project in space group P-1, lies 107 meV per atom above the crystal.", "Occupations of the d shells' natural orbitals, out of 1 for each spin, with U = 1.7 eV on Mn: Mn, majority 1.00 × 2, 0.98 × 3 and minority 0.09, 0.08 × 2, 0.04 × 2.", "The band gap is direct, at Γ."]}, "run_times": {"relaxation_and_ground_state": ["The learned potential PET-OMat, first guess at the structure, which DFT may not use (8 atoms): 9 s on 4 vCPUs (Intel Xeon).", "r²SCAN+U single point, 8 runs (spin-polarised): from 9 s (8 atoms, 5×5×5 k-mesh) to 23 s (16 atoms, 128 k-points, light settings) on 4 vCPUs (AMD EPYC), summing to 1.9 min.", "r²SCAN+U single point, 3 runs (16 atoms, 128 k-points, spin-polarised, light settings): 11 to 12 s each on 16 vCPUs (AMD EPYC), summing to 35 s.", "r²SCAN+U search for the lowest filling of the orbitals (8 atoms, 3×3×3 k-mesh, spin-polarised, light settings): 10 s on 4 vCPUs (AMD EPYC).", "r²SCAN+U relaxation (8 atoms, 400 k-points, spin-polarised, 5 steps): 12 s on 16 vCPUs (AMD EPYC).", "r²SCAN+U relaxation (8 atoms, 5×5×5 k-mesh, spin-polarised, 5 steps): 17 s on 4 vCPUs (AMD EPYC).", "r²SCAN+U single point with band energies (8 atoms, 400 k-points, bands at 97 k-points, spin-polarised): 14 s on 16 vCPUs (AMD EPYC).", "r²SCAN+U single point with band energies (8 atoms, 400 k-points, bands at 16 k-points, spin-polarised): 18 s on 4 vCPUs (AMD EPYC).", "Together these used 28 vCPU-minutes."]}}